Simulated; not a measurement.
{"formula": "Ba2CrTe3", "space_group": "Pnma", "property": "band gap", "method": {"name": "HSE06, without phonons or spin–orbit coupling", "program": "dft", "known_error": "In our tests on 44 magnetic insulators of 3d metals, HSE06 missed the measured gap, mostly an edge of absorption, by 0.7 eV on average, and was usually too wide."}, "notes": ["The least direct gap is taken within one spin.", "Spin–orbit coupling, which is left out, may narrow or close this gap.", "In our tests on 257 tellurides, it took 0.2 eV off the gap in the median, and up to 0.6.", "HSE06's band edges were sought on its k-mesh, at points where the ground state's bands lie at or near their edges, and where its own levels pointed to a narrower gap. So a place that symmetry doesn't fix is usually taken from those bands, and is only rough.", "HSE06 can open a false gap in a magnetic chalcogenide, pnictide or intermetallic compound of V, Cr, Fe, Co or Ni that is really a metal, or make a real gap far too wide: in one of our tests three times the measured one.", "HSE06 with spin–orbit coupling isn't set up here for magnets.", "Coordinates of k are in the reciprocal axes of the conventional cell.", "The remaining notes are on the crystal's structure and ground state.", "r²SCAN+rVV10 can give a metal moments that are too large, or that the real one lacks, and can choose the wrong order.", "r²SCAN puts the magnetic metals Cr, Fe and Co too low in energy beside many of their compounds, so this crystal's energy above the hull may be too high."], "structure": {"cell": {"a": 9.648, "b": 4.794, "c": 18.691}, "sites": [["Ba", "4c", 0.092, 0.25, 0.2109], ["Ba", "4c", 0.2483, 0.25, 0.9566], ["Cr", "4c", 0.1244, 0.25, 0.6307], ["Te", "4c", 0.1742, 0.25, 0.773], ["Te", "4c", 0.3791, 0.25, 0.5693], ["Te", "4c", 0.4977, 0.25, 0.1011]], "relaxed_in": "r²SCAN+rVV10", "starting_structure": "a guess, made by putting other elements into another crystal's structure, and relaxing or resizing it with learned potentials"}, "values": {"band_gap_eV": 0.27, "gap_type": "indirect", "valence_top_at": "Γ", "conduction_bottom_at": "near k = (0.33, 0.41, 0)", "least_direct_gap_eV": 0.85, "least_direct_gap_at": "Γ", "band_gap_with_spin_orbit_eV": null}, "ground_state": {"method": "r²SCAN+rVV10", "program": "dft", "energy_above_hull_meV_per_atom": 88, "band_gap_eV": 0.0, "band_gap_with_spin_orbit_eV": 0.0, "magnetic_order": "ferromagnetic"}, "notes_on_the_results": {"notes": ["Both edges belong to the majority spin."]}, "run_times": {"this_property": ["HSE06 single point with band energies, 3 runs (24 atoms, 8 k-points, spin-polarised): from 2.7 min (bands at 4 k-points) to 3.8 min (bands at 9 k-points) on 32 vCPUs (Intel Xeon), summing to 9.5 min.", "PBEsol+U single point, 2 runs (24 atoms, 6 k-points, spin-polarised): 25 to 33 s each on 4 vCPUs (Intel Xeon).", "PBEsol+U search for the lowest filling of the orbitals (24 atoms, 6 k-points, spin-polarised, light settings): 54 s on 4 vCPUs (Intel Xeon).", "Together these used 5.2 vCPU-hours."]}}